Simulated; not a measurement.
{"formula": "ScGaCr2O6", "space_group": "R3", "property": "phonon spectrum", "method": {"name": "harmonic phonons by finite displacements in r²SCAN+U", "program": "The DFT code for the forces and phonopy 4.13 for the interpolation, with our own scripts for the force constants and sums", "known_error": "In our tests of r²SCAN on magnetic insulators, mostly with a U, the highest optical frequency at Γ, without any longitudinal shift, was typically 1% from the measured one and at worst 35% (17 crystals), and the entropy, which lacks the spins' part, up to 22% too low (4)."}, "notes": ["The force constants are from frozen waves at 4 distinct wavevectors, on a superlattice that is at least 10 Å across.", "The LO–TO splitting is from Born charges and ε∞ found by perturbation theory with PBEsol+U, on the crystal as relaxed in PBEsol+U, with a U of 2.8 eV on Cr, so the longitudinal modes and the highest frequency are less sure than the rest.", "The optical frequencies at Γ are without the shift of the longitudinal modes.", "The sums over the modes are given whether or not the crystal survives to each temperature, and leave out anharmonicity, thermal expansion and the spins' part.", "An instability between the calculated wavevectors could be missed, as could a weak one to a uniform strain.", "The Debye temperature is that of a Debye spectrum with the same mean frequency, and can lie far from the usual one, which rests on the sound waves.", "The dispersion's lines are in the reciprocal axes of the conventional cell, and run from Γ up to the wave that doubles the primitive cell. A point with * is interpolated, which is least sure for the lowest branches, and can make a real mode imaginary. At ζ = 0 the longitudinal modes have their shift for that direction.", "Wavevectors q are in the reciprocal axes of the conventional cell.", "The remaining notes are on the crystal's structure and ground state.", "In our tests on oxides, the gap in r²SCAN with a U missed measured ones by 0.5 eV on average, and was about as often too wide as too narrow.", "r²SCAN+U can choose the wrong magnetic order, or give one to a crystal that really has none."], "structure": {"cell": {"a": 5.079, "c": 13.655}, "sites": [["Sc", "3a", 0, 0, 0], ["Ga", "3a", 0, 0, 0.4956], ["Cr", "3a", 0, 0, 0.291], ["Cr", "3a", 0, 0, 0.7926], ["O", "9b", 0.0033, 0.3103, 0.8868], ["O", "9b", 0.0204, 0.7155, 0.39]], "relaxed_in": "r²SCAN+U (U = 1 eV on Cr)", "starting_structure": "a calculated one from the Alexandria database"}, "values": {"has_imaginary_modes": false, "highest_frequency_cm-1": 704, "optical_frequencies_at_gamma_cm-1": [202, 242, 242, 254, 286, 286, 318, 318, 350, 350, 368, 403, 404, 404, 432, 480, 480, 490, 490, 499, 533, 564, 564, 608, 608, 620, 672], "highest_longitudinal_frequency_at_gamma_cm-1": 697, "frequencies_at_zone_boundary_cm-1": {"q = (1/2, 0, 1/2)": [140, 156, 161, 170, 204, 208, 277, 291, 303, 310, 313, 329, 344, 358, 379, 392, 425, 439, 463, 469, 506, 514, 531, 535, 558, 569, 636, 650, 678, 695], "q = (0, 1/2, 1)": [141, 157, 179, 183, 200, 230, 246, 249, 270, 295, 307, 331, 365, 370, 402, 409, 417, 434, 474, 490, 500, 521, 529, 538, 554, 571, 624, 643, 661, 687], "q = (0, 0, 3/2)": [151, 151, 166, 166, 184, 211, 283, 301, 306, 306, 324, 324, 373, 373, 387, 387, 392, 431, 479, 479, 494, 494, 566, 566, 578, 594, 603, 603, 681, 704]}, "dispersion_cm-1": {"(ζ, 0, 0)": {"ζ = 0": [0, 0, 0, 202, 242, 246, 254, 286, 297, 318, 320, 350, 357, 368, 403, 404, 404, 432, 480, 487, 491, 499, 533, 553, 564, 605, 608, 620, 672, 697], "ζ = 3/4*": [127, 137, 175, 201, 203, 209, 250, 276, 302, 310, 320, 337, 354, 369, 380, 397, 420, 435, 470, 487, 499, 505, 542, 552, 567, 573, 617, 632, 682, 689], "ζ = 3/2": [141, 157, 179, 183, 200, 230, 246, 249, 270, 295, 307, 331, 365, 370, 402, 409, 417, 434, 474, 490, 500, 521, 529, 538, 554, 571, 624, 643, 661, 687]}, "(ζ, ζ, 0)": {"ζ = 0": [0, 0, 0, 202, 242, 246, 254, 286, 297, 318, 320, 350, 357, 368, 403, 404, 404, 432, 480, 487, 491, 499, 533, 553, 564, 605, 608, 620, 672, 697], "ζ = 1/3*": [153, 164, 170, 172, 190, 208, 244, 270, 295, 318, 326, 330, 350, 364, 375, 400, 428, 439, 472, 481, 503, 507, 525, 543, 551, 561, 636, 651, 679, 683], "ζ = 1/2": [141, 157, 179, 183, 200, 230, 246, 249, 270, 295, 307, 331, 365, 370, 402, 409, 417, 434, 474, 490, 500, 521, 529, 538, 554, 571, 624, 643, 661, 687]}, "(0, 0, ζ)": {"ζ = 0": [0, 0, 0, 205, 242, 242, 273, 286, 286, 318, 318, 350, 350, 402, 404, 404, 408, 432, 480, 480, 491, 491, 532, 564, 564, 608, 608, 618, 666, 687], "ζ = 3/4*": [87, 89, 138, 205, 208, 222, 260, 287, 298, 320, 334, 352, 360, 368, 395, 398, 398, 439, 471, 479, 495, 497, 552, 560, 569, 606, 606, 607, 676, 696], "ζ = 3/2": [151, 151, 166, 166, 184, 211, 283, 301, 306, 306, 324, 324, 373, 373, 387, 387, 392, 431, 479, 479, 494, 494, 566, 566, 578, 594, 603, 603, 681, 704]}}, "density_of_states": {"bin_width_cm-1": 40, "percent_of_modes": [0, 0, 1, 5, 8, 5, 6, 8, 8, 8, 8, 5, 9, 9, 5, 5, 5, 4]}, "mean_frequency_cm-1": 399, "mean_frequency_by_element_cm-1": {"Sc": 291, "Ga": 226, "Cr": 319, "O": 473}, "debye_temperature_of_the_mean_frequency_K": 766, "widest_gap_cm-1": 21, "branch_groups": [{"branches": 18, "range_cm-1": [0, 441], "kinetic_energy_percent": {"O": 40, "Cr": 29, "Ga": 16, "Sc": 15}}, {"branches": 10, "range_cm-1": [462, 654], "kinetic_energy_percent": {"O": 91}}, {"branches": 2, "range_cm-1": [661, 704], "kinetic_energy_percent": {"O": 88}}], "zero_point_energy_meV_per_atom": 74.3, "vibrational_free_energy_meV_per_atom": {"50 K": 74, "100 K": 74, "200 K": 68, "298 K": 56, "600 K": -15, "1000 K": -165}, "vibrational_entropy_J_per_K_mol_atoms": {"50 K": 0.3, "100 K": 2.3, "200 K": 8.6, "298 K": 15.0, "600 K": 29.6, "1000 K": 41.7}, "isochoric_heat_capacity_J_per_K_mol_atoms": {"50 K": 1.1, "100 K": 5.2, "200 K": 13.5, "298 K": 18.2, "600 K": 22.9, "1000 K": 24.2}, "isochoric_specific_heat_at_298_K_J_per_g_K": 0.578, "mean_on_site_force_constant_N_per_m": {"Sc": 269, "Ga": 253, "Cr": 361, "O": 229}, "rms_displacement_along_one_axis_at_298_K_Å": {"Sc": 0.061, "Ga": 0.059, "Cr": 0.053, "O": 0.066}, "rms_displacement_along_one_axis_at_0_K_Å": {"Sc": 0.039, "Ga": 0.035, "Cr": 0.035, "O": 0.051}, "rms_displacement_by_axis_at_298_K_Å": {"Sc": {"c": 0.064, "perpendicular to c": 0.06}, "Ga": {"c": 0.062, "perpendicular to c": 0.057}, "Cr": {"c": 0.055, "perpendicular to c": 0.052}, "O": {"c": 0.069, "perpendicular to c": 0.064}}}, "ground_state": {"method": "r²SCAN+U", "program": "dft", "energy_above_hull_meV_per_atom": 38, "magnetic_order": "ferromagnetic"}, "notes_on_the_results": {"notes": ["The zone's boundary is listed only where a wave doubles the cell. The softest mode there has 45% of its kinetic energy on Ga, 25% on O and 24% on Cr. Ga moves furthest.", "The forces are those of its calculated ferromagnetic order at 0 K."]}, "run_times": {"this_property": ["r²SCAN+U single point (10 atoms, 200 k-points, spin-polarised): 22 s on 4 vCPUs (AMD EPYC).", "r²SCAN+U single point, 92 runs (spin-polarised): from 11 s (10 atoms, 200 k-points) to 44 s (20 atoms, 100 k-points) on 16 vCPUs, summing to 35 min.", "PBEsol+U single point, 2 runs (10 atoms, spin-polarised): 7 s (98 k-points) and 19 s (432 k-points) on 4 vCPUs (AMD EPYC).", "PBEsol+U relaxation (10 atoms, 98 k-points, spin-polarised, 6 steps): 15 s on 4 vCPUs (AMD EPYC).", "PBEsol+U single point with band energies (10 atoms, 432 k-points, bands at 90 k-points, spin-polarised): 10 s on 16 vCPUs (AMD EPYC).", "PBEsol+U single point with band energies, 2 runs (10 atoms, 432 k-points, spin-polarised): 18 s (bands at 15 k-points) and 22 s (bands at 22 k-points) on 4 vCPUs (AMD EPYC).", "PBEsol+U DFPT permittivity and Born charges with their ground state (10 atoms, 162 k-points, further k-points of its own for the field's response, spin-polarised): 17 s on 16 vCPUs (AMD EPYC).", "phonopy, phonon spectrum and thermal properties from given force constants (10 atoms): 6 s on 4 vCPUs (AMD EPYC).", "phonopy, phonon density of states from given force constants (10 atoms): 4 s on 4 vCPUs (AMD EPYC).", "phonopy, phonon dispersion from given force constants (10 atoms): 2 s on 4 vCPUs (AMD EPYC).", "Together these used 9.7 vCPU-hours."]}}